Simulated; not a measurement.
{"formula": "CaAu2SnS4", "space_group": "I222", "property": "Bader charges", "method": {"name": "r²SCAN+rVV10, with Bader's analysis of the density", "program": "our DFT code", "known_error": "In our tests on over 100 crystals, our DFT code's and VASP's mean charges of an element differed by 0.01 e in the median, and by about 0.3 e at most, in perchlorates, where our DFT code's match a calculation with all the electrons."}, "notes": ["A Bader charge is not an oxidation state: in a salt it's usually smaller, and in an alloy it also counts how the atoms share the space.", "Our own script averages the atoms' charges, and gives any maximum of the density on a bond between two like atoms of a non-metal or metalloid to those atoms.", "The values leave out spin–orbit coupling.", "The remaining notes are on the crystal's structure and ground state.", "The gap in r²SCAN+rVV10 is typically 20 to 30% too narrow, by our tests."], "structure": {"cell": {"a": 6.436, "b": 7.096, "c": 8.528}, "sites": [["Ca", "2a", 0, 0, 0], ["Au", "4h", 0.5, 0.2819, 0], ["Sn", "2d", 0, 0.5, 0], ["S", "8k", 0.2091, 0.2891, 0.8404]], "relaxed_in": "r²SCAN+rVV10", "starting_structure": "a calculated one from the Alexandria database"}, "values": {"mean_charges_e": {"Ca": 1.56, "Au": 0.08, "Sn": 1.54, "S": -0.82}, "mean_basin_volumes_Å3": {"Ca": 15.1, "Au": 26.4, "Sn": 17.5, "S": 27.3}}, "ground_state": {"method": "r²SCAN+rVV10", "program": "our DFT code", "energy_above_hull_meV_per_atom": 90, "magnetic_order": "none"}, "run_times": {"this_property": ["Our DFT code, r²SCAN+rVV10 single point with Bader charges (8 atoms, 192 k-points): 15 s on 4 vCPUs (AMD EPYC)."]}}